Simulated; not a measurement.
{"material": "amorphous SiO₂/largely crystalline HfO₂ with an oxide layer of 75% Mo and 25% Gd", "family": "dipole layers between amorphous silica and largely crystalline hafnia", "design": {"dopant": "Mo", "codopant": "Gd", "share": 25}, "added_cations_1e14_per_cm2": {"Gd": 1.81, "Mo": 5.44}, "method": "Learned potentials made this structure. NEP89 quenched the two films, and PET-MAD relaxed them, and then, with every mass set to 25 u, melted the middle of the stack at 5000 K, held it at 3200 K for 4.5 ps, cooled it to 1400 K in 9 ps and then to 100 K, and relaxed it. r²SCAN in VASP at 420 eV (PAW, Γ point, dipole correction) then relaxed it for up to 12 steps, towards 0.12 eV/Å. Atoms tagged 0 stayed where the potentials put them, and those tagged 2 moved as one body. A threshold shift is the vacuum step of a blank, which is the same stack with a layer of HfO₂, less this stack's. The learned potential is poor for open 4f shells, so it melted Y in place of Gd, and only the DFT relaxation tells the two apart. There Gd is trivalent, with its 4f electrons held in the core, so their levels are left out of the gap. Our DFT code has no PAW file of Eu, Gd or Yb with 4f in the core, so VASP calculated these cells. The undoped ones are our DFT code's.", "check_against_measurements": "This method missed its check: for six elements, differences between mean shifts were 0.32 V off, where 0.25 was allowed and predicting no change gives 0.44. That supports a large change's direction, and not its size. The other quantities are unchecked. Measured with Gd alone, in other stacks: about −0.35 V from a cap of unknown dose, though +0.11 V without the gate's silicon overlayer (Caraveo-Frescas et al., Applied Physics Letters, 2012). No measured shift was compared for Mo.", "limits": "There is no silicon channel, gate metal or fixed charge, and the layer was put at the interface by hand. The potentials have no explicit long-range electrostatics. PET-MAD's energies favour large dipoles more than r²SCAN's do, so it probably exaggerates differences between layers. The slab's free faces can set its gap. The melt's height is fixed by an assumed volume for each oxide, which the added thickness mostly repeats.", "note": "This is one small glass. Its step scatters from glass to glass by 0.6 to 1.2 V, depending on the layer, so only the mean of many is a prediction. A state's shares are of its weight inside VASP's PAW spheres, and another division would give other shares.", "zero_of_the_shifts": "The blank only adds HfO₂ to HfO₂, which should shift nothing, yet its vacuum step lies 0.26 ± 0.05 V from that of the stack with no layer, for an unknown cause. So the zero of these shifts is unsure by about that much, and those from the blank were mostly more negative than the measured ones.", "threshold_shift_of_all_cells_V": {"mean": -0.372, "standard_error": 0.076, "cells": 127, "mean_from_the_stack_with_no_layer": -0.111}, "r2SCAN": {"vacuum_step_hafnia_less_silica_eV": -1.663, "slab_gap_eV": 2.154, "highest_filled_state_shares": {"O": 0.95, "Si": 0.0, "Hf": 0.05, "Gd": 0.0, "Mo": 0.0}, "lowest_empty_state_shares": {"O": 0.22, "Si": 0.0, "Hf": 0.03, "Gd": 0.0, "Mo": 0.74}, "threshold_shift_V": 0.248, "largest_force_left_eV_per_angstrom": 0.406, "dopants": {"Gd": {"effective_coordination_number": 5.57, "oxygen_bond_angstrom": 2.322, "share_of_its_oxygens_on_Si": 0.08, "share_of_its_oxygens_on_Hf": 0.38}, "Mo": {"effective_coordination_number": 3.82, "oxygen_bond_angstrom": 1.786, "share_of_its_oxygens_on_Si": 0.09, "share_of_its_oxygens_on_Hf": 0.3}}, "Si_O_Si_bridges": 47, "oxygens_on_one_Si": 2, "O_O_bonds": 0}, "structure_from_the_learned_potentials": {"cell_angstrom": [10.5, 10.5, 30.0], "elements": "O O O O O Si Si O Si Si Si O Si Si O O O Si O Si Si O O Si Si Si O O O O O Si O O O O O O O O Si O O O Si O O O O O O O O Si O O O Si Si O Si Si Si O Si O Si O O O O O Hf O O O Hf O Hf O O O O O O O Hf O O O Hf Hf O O O O Hf O O O O O O Hf Hf O Hf O Hf O O Hf O O Hf Hf O O Hf O Hf O Hf O Hf O Hf O O Hf O Hf O O Hf O O O O O O O Hf Hf Gd O Mo Gd Mo O O O O Mo Mo O O O O O O O O Mo O O O O O O O O Mo", "tags": "10101100000011110010110100110001001100111010000101011100101101001011011021122222121211221221222121211111111222211122211221121112221212122121121111111111111111111111111111111", "positions_angstrom": [[9.958, 7.478, 10.48], [6.463, 9.793, 5.022], [8.423, 6.064, 11.99], [7.145, 3.904, 5.403], [5.926, 5.27, 12.233], [9.291, 0.823, 8.769], [5.062, 9.721, 5.86], [4.737, 3.018, 5.946], [2.286, 0.317, 5.94], [1.471, 7.931, 7.209], [6.609, 5.971, 8.295], [3.157, 4.156, 7.676], [2.144, 5.786, 11.456], [9.736, 5.967, 11.047], [1.227, 8.142, 8.768], [3.256, 4.862, 12.163], [5.326, 6.929, 7.921], [5.747, 4.28, 6.138], [2.447, 7.272, 11.969], [3.699, 2.698, 7.136], [0.287, 8.757, 9.92], [4.91, 3.604, 10.443], [3.79, 0.089, 5.304], [4.742, 4.252, 11.919], [8.681, 3.822, 5.971], [6.807, 9.943, 8.289], [9.809, 9.974, 9.51], [4.108, 8.69, 10.555], [4.597, 8.189, 5.75], [6.177, 4.528, 7.688], [0.676, 4.201, 8.315], [4.008, 2.353, 9.905], [8.748, 3.639, 7.591], [8.982, 10.395, 5.083], [0.588, 5.463, 11.805], [6.805, 5.978, 9.874], [1.889, 9.407, 6.651], [8.011, 6.479, 7.574], [9.722, 2.211, 9.506], [7.656, 0.777, 8.711], [2.149, 4.253, 8.932], [4.516, 2.015, 8.355], [4.85, 3.086, 13.011], [9.978, 0.842, 7.299], [9.97, 1.032, 5.683], [5.452, 10.163, 7.399], [8.366, 7.775, 5.26], [2.469, 2.909, 9.804], [2.732, 6.909, 6.956], [1.387, 9.381, 10.926], [0.962, 0.732, 5.076], [8.855, 9.727, 13.205], [3.966, 1.242, 11.09], [2.764, 8.771, 11.499], [9.45, 2.54, 5.324], [2.49, 1.681, 6.813], [6.366, 7.738, 11.781], [7.912, 9.303, 5.601], [5.667, 8.943, 10.988], [6.507, 9.139, 9.631], [9.066, 6.73, 6.315], [6.911, 6.265, 11.459], [4.341, 6.862, 6.611], [4.889, 5.607, 5.706], [4.328, 0.404, 12.463], [9.337, 5.275, 5.633], [9.733, 3.709, 8.865], [5.725, 10.186, 12.041], [0.046, 7.358, 6.645], [2.342, 5.577, 9.846], [9.339, 4.837, 9.947], [7.828, 9.237, 7.235], [9.504, 9.345, 23.438], [1.166, 4.121, 19.224], [9.119, 7.573, 19.234], [0.116, 0.595, 23.159], [6.835, 7.595, 24.529], [5.684, 2.345, 24.968], [4.244, 2.343, 23.449], [2.876, 9.337, 24.911], [9.226, 9.277, 21.272], [0.432, 5.846, 24.974], [1.218, 0.552, 18.966], [5.684, 5.848, 24.968], [6.457, 0.607, 19.25], [9.23, 2.345, 21.308], [6.836, 4.096, 24.534], [2.874, 5.84, 24.922], [3.987, 9.333, 21.245], [0.117, 4.093, 23.162], [9.501, 2.345, 23.441], [2.602, 7.583, 20.805], [2.839, 0.594, 22.963], [5.364, 4.093, 23.152], [2.875, 2.336, 24.927], [3.979, 7.606, 19.218], [9.502, 5.845, 23.437], [3.965, 2.3, 21.334], [0.432, 2.342, 24.978], [9.188, 4.04, 19.379], [6.723, 2.324, 21.109], [1.838, 4.464, 16.18], [6.485, 2.676, 15.277], [5.276, 2.372, 19.674], [0.024, 5.822, 19.624], [6.705, 5.89, 21.114], [10.479, 9.275, 19.642], [5.366, 7.591, 23.143], [4.247, 5.841, 23.448], [2.842, 7.581, 22.963], [8.123, 2.349, 24.906], [7.806, 7.572, 20.817], [3.391, 7.516, 15.971], [1.481, 5.822, 21.093], [1.584, 7.59, 24.548], [1.582, 4.09, 24.554], [8.092, 4.095, 22.949], [3.479, 2.086, 16.013], [5.223, 5.754, 19.662], [8.092, 0.599, 22.949], [6.833, 0.596, 24.532], [9.249, 5.87, 21.257], [2.634, 0.606, 20.829], [8.123, 9.346, 24.899], [2.55, 4.072, 20.842], [7.275, 4.954, 16.613], [7.838, 0.585, 20.813], [2.839, 4.083, 22.97], [0.433, 9.343, 24.975], [4.249, 9.342, 23.44], [4.502, 4.431, 15.255], [1.584, 0.591, 24.55], [1.439, 2.276, 20.969], [0.12, 7.596, 23.154], [7.834, 4.096, 20.86], [5.684, 9.345, 24.962], [8.124, 5.849, 24.901], [1.143, 7.564, 19.353], [8.094, 7.593, 22.946], [6.17, 7.471, 16.071], [6.71, 9.291, 20.981], [5.362, 0.595, 23.147], [10.43, 2.387, 19.616], [5.228, 9.44, 19.565], [8.104, 6.958, 17.256], [4.883, 5.71, 17.593], [0.249, 4.162, 16.677], [5.178, 0.66, 16.216], [3.596, 2.859, 14.434], [3.188, 9.766, 12.69], [3.974, 0.648, 19.348], [3.963, 4.047, 19.478], [4.347, 1.002, 13.994], [5.897, 3.893, 16.342], [8.631, 9.825, 14.872], [6.452, 4.126, 19.37], [2.046, 2.909, 13.806], [5.448, 2.579, 17.563], [10.449, 9.34, 17.528], [9.271, 0.602, 19.393], [4.93, 9.362, 17.486], [9.898, 0.491, 15.604], [2.076, 0.016, 16.272], [0.648, 0.402, 17.059], [6.526, 7.474, 19.008], [1.476, 9.411, 21.012], [8.85, 8.224, 15.601], [0.161, 2.331, 17.418], [9.841, 4.01, 15.274], [6.991, 10.376, 15.268], [10.079, 5.724, 17.487], [3.967, 5.903, 21.286], [4.694, 7.479, 17.025]]}, "structure_after_r2SCAN": {"cell_angstrom": [10.5, 10.5, 30.0], "elements": "O O O O O Si Si O Si Si Si O Si Si O O O Si O Si Si O O Si Si Si O O O O O Si O O O O O O O O Si O O O Si O O O O O O O O Si O O O Si Si O Si Si Si O Si O Si O O O O O Hf O O O Hf O Hf O O O O O O O Hf O O O Hf Hf O O O O Hf O O O O O O Hf Hf O Hf O Hf O O Hf O O Hf Hf O O Hf O Hf O Hf O Hf O Hf O O Hf O Hf O O Hf O O O O O O O Hf Hf Gd O Mo Gd Mo O O O O Mo Mo O O O O O O O O Mo O O O O O O O O Mo", "tags": "10101100000011110010110100110001001100111010000101011100101101001011011021122222121211221221222121211111111222211122211221121112221212122121121111111111111111111111111111111", "positions_angstrom": [[9.96, 7.474, 10.498], [6.463, 9.793, 5.022], [8.424, 6.038, 11.995], [7.145, 3.904, 5.403], [5.92, 5.262, 12.238], [9.299, 0.82, 8.774], [5.062, 9.721, 5.86], [4.737, 3.018, 5.946], [2.286, 0.317, 5.94], [1.471, 7.931, 7.209], [6.609, 5.971, 8.295], [3.157, 4.156, 7.676], [2.154, 5.748, 11.465], [9.739, 5.956, 11.052], [1.226, 8.142, 8.769], [3.256, 4.806, 12.154], [5.326, 6.929, 7.921], [5.747, 4.28, 6.138], [2.467, 7.229, 11.988], [3.699, 2.698, 7.136], [0.293, 8.747, 9.928], [4.944, 3.518, 10.534], [3.79, 0.089, 5.304], [4.752, 4.204, 11.995], [8.681, 3.822, 5.971], [6.807, 9.943, 8.289], [9.826, 9.976, 9.522], [4.107, 8.66, 10.56], [4.597, 8.189, 5.75], [6.177, 4.528, 7.688], [0.676, 4.201, 8.315], [4.014, 2.326, 9.926], [8.748, 3.639, 7.591], [8.982, 10.395, 5.083], [0.591, 5.446, 11.807], [6.813, 5.965, 9.873], [1.889, 9.407, 6.651], [8.011, 6.479, 7.574], [9.729, 2.21, 9.511], [7.662, 0.77, 8.72], [2.15, 4.247, 8.931], [4.516, 2.015, 8.355], [4.914, 3.139, 13.188], [9.978, 0.842, 7.299], [9.97, 1.032, 5.683], [5.452, 10.163, 7.399], [8.366, 7.775, 5.26], [2.484, 2.909, 9.806], [2.732, 6.909, 6.956], [1.394, 9.345, 10.949], [0.962, 0.732, 5.076], [8.613, 9.435, 13.789], [3.935, 1.216, 11.121], [2.772, 8.727, 11.513], [9.45, 2.54, 5.324], [2.49, 1.681, 6.813], [6.376, 7.72, 11.774], [7.912, 9.303, 5.601], [5.672, 8.919, 10.981], [6.503, 9.128, 9.622], [9.066, 6.73, 6.315], [6.912, 6.242, 11.46], [4.341, 6.862, 6.611], [4.889, 5.607, 5.706], [4.329, 0.362, 12.482], [9.337, 5.275, 5.633], [9.733, 3.707, 8.865], [5.727, 10.167, 12.022], [0.046, 7.358, 6.645], [2.34, 5.567, 9.849], [9.344, 4.839, 9.942], [7.828, 9.237, 7.235], [9.453, 8.855, 23.882], [1.122, 3.645, 19.695], [9.103, 7.112, 19.715], [0.066, 0.105, 23.603], [6.785, 7.104, 24.974], [5.633, 1.855, 25.413], [4.194, 1.853, 23.893], [2.825, 8.846, 25.355], [9.19, 8.797, 21.733], [0.381, 5.355, 25.419], [1.21, 0.071, 19.514], [5.634, 5.358, 25.413], [6.416, 0.13, 19.726], [9.187, 1.846, 21.77], [6.786, 3.606, 24.979], [2.824, 5.35, 25.367], [3.953, 8.852, 21.694], [0.067, 3.603, 23.606], [9.451, 1.855, 23.885], [2.578, 7.099, 21.274], [2.788, 0.103, 23.408], [5.314, 3.603, 23.597], [2.825, 1.845, 25.372], [3.956, 7.112, 19.696], [9.452, 5.355, 23.882], [3.933, 1.809, 21.779], [0.382, 1.852, 25.422], [9.161, 3.534, 19.851], [6.689, 1.843, 21.55], [1.917, 4.082, 16.809], [6.327, 2.278, 15.697], [5.234, 1.886, 20.119], [-0.007, 5.357, 20.12], [6.672, 5.402, 21.544], [10.466, 8.797, 20.13], [5.315, 7.101, 23.587], [4.196, 5.351, 23.892], [2.791, 7.091, 23.407], [8.072, 1.859, 25.351], [7.766, 7.095, 21.273], [3.364, 7.057, 16.417], [1.449, 5.333, 21.565], [1.534, 7.1, 24.992], [1.532, 3.6, 24.998], [8.041, 3.605, 23.394], [3.432, 1.821, 16.117], [5.185, 5.265, 20.123], [8.041, 0.109, 23.394], [6.782, 0.106, 24.976], [9.202, 5.386, 21.718], [2.602, 0.12, 21.29], [8.073, 8.856, 25.343], [2.513, 3.59, 21.306], [7.258, 4.442, 17.088], [7.796, 0.102, 21.266], [2.789, 3.593, 23.414], [0.383, 8.853, 25.42], [4.198, 8.851, 23.885], [4.562, 4.191, 15.661], [1.534, 0.101, 24.994], [1.411, 1.804, 21.448], [0.069, 7.106, 23.598], [7.789, 3.603, 21.306], [5.634, 8.855, 25.406], [8.073, 5.359, 25.346], [1.116, 7.08, 19.855], [8.044, 7.103, 23.391], [6.132, 6.996, 16.514], [6.676, 8.806, 21.426], [5.312, 0.105, 23.591], [10.402, 1.89, 20.114], [5.193, 8.965, 20.019], [8.09, 6.48, 17.719], [4.867, 5.228, 18.061], [0.34, 3.706, 17.268], [4.917, 0.259, 16.63], [3.715, 2.73, 14.616], [3.199, 9.71, 12.713], [3.934, 0.161, 19.799], [3.927, 3.573, 19.953], [4.376, 0.932, 14.011], [5.81, 3.481, 16.822], [8.574, 9.528, 15.469], [6.409, 3.628, 19.809], [2.19, 3.016, 14.012], [5.268, 2.102, 17.995], [10.576, 8.869, 18.012], [9.246, 0.111, 19.857], [4.869, 8.883, 17.952], [10.048, 0.037, 16.086], [2.295, -0.346, 16.907], [0.751, -0.053, 17.564], [6.498, 7.001, 19.471], [1.448, 8.922, 21.499], [8.788, 7.909, 16.158], [0.244, 1.827, 17.947], [9.994, 3.496, 15.824], [6.984, 10.11, 16.01], [10.073, 5.262, 18.009], [3.93, 5.419, 21.747], [4.665, 7.016, 17.48]]}, "run_times": ["melt and quench of 2 cells with the learned potential PET-MAD, 64 runs (173 atoms): 2,677 to 6,083 s each on 4 vCPUs (AMD EPYC, Intel Xeon).", "r²SCAN relaxation in VASP, 128 runs (173 atoms): 1,698 to 10,120 s each on 16 vCPUs (AMD EPYC, Intel Xeon).", "HSE06 single point in VASP, 4 runs (173 atoms): 1,449 to 2,208 s each on 16 vCPUs (AMD EPYC, Intel Xeon)."]}